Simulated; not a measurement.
{"formula": "KAs4O6Cl", "space_group": "P6/mmm", "property": "Seebeck coefficient against doping and temperature", "of": {"carriers": "electrons"}, "method": {"name": "Boltzmann equation at a constant relaxation time, on HSE06's bands with spin–orbit coupling, as our own script fitted them to its levels and r²SCAN's", "program": "The DFT code and BoltzTraP2 26.3.1", "known_error": "In our only tests with gaps over 1 eV in r²SCAN, on three oxides and TiCoSb, whose gaps reach 2.2 eV, it fell short of all 14 measured coefficients, typically by a third. Our checks add no k-points between the lines that a note describes, so a value can occasionally be off by several times what they show, above all where many bands cross near an edge, as in a supercell."}, "notes": ["Each mass is that of one parabolic band with as many electrons and the same conductivity or Seebeck coefficient.", "The values without an axis are for grains of all orientations side by side.", "While one sign of carrier conducts, the coefficient depends on how the relaxation time changes with energy, and not on its length. The second set of values has scattering in proportion to the density of states, which in doped crystals missed measurements by more, nearly always falling short, and sometimes had the wrong sign.", "Doping only moves the Fermi level in the static crystal's bands, which is crude at 10²¹ per cm³. Phonon drag and polarons are left out, and whether the crystal can be so doped or so heated isn't calculated.", "The remaining notes are on the crystal's structure and ground state.", "The gap in r²SCAN+rVV10 is typically 20 to 30% too narrow, by our tests."], "caution": "Some of these results are doubtful; see the notes after them.", "structure": {"cell": {"a": 5.237, "c": 8.738}, "sites": [["K", "1a", 0, 0, 0], ["As", "4h", "1/3", "2/3", 0.2933], ["O", "6i", 0.5, 0, 0.1814], ["Cl", "1b", 0, 0, 0.5]], "relaxed_in": "r²SCAN+rVV10", "starting_structure": "a measured one from the Crystallography Open Database"}, "values": {"net_doping_per_cm3": [1e+18, 1e+19, 1e+20, 1e+21], "seebeck_coefficient_microvolt_per_K": {"300 K": [-570, -373, -189, -71], "600 K": [-678, -480, -287, -126], "900 K": [-738, -540, -344, -162]}, "seebeck_coefficient_with_scattering_by_density_of_states_microvolt_per_K": {"300 K": [-513, -316, -134, -31], "600 K": [-606, -408, -216, -70], "900 K": [-667, -469, -274, -108]}, "seebeck_coefficient_by_axis_microvolt_per_K": {"a": {"300 K": [-573, -376, -192, -71], "600 K": [-681, -483, -290, -126], "900 K": [-739, -541, -345, -162]}, "c": {"300 K": [-557, -360, -174, -67], "600 K": [-662, -465, -273, -126], "900 K": [-729, -531, -336, -162]}}, "conductivity_over_relaxation_time_1e18_per_ohm_m_s": {"300 K": [0.026, 0.26, 2.5, 22], "600 K": [0.023, 0.23, 2.3, 21], "900 K": [0.021, 0.21, 2.1, 19]}, "conductivity_over_relaxation_time_by_axis_1e18_per_ohm_m_s": {"a": {"300 K": [0.031, 0.31, 3.1, 28], "600 K": [0.029, 0.29, 2.9, 26], "900 K": [0.027, 0.27, 2.6, 25]}, "c": {"300 K": [0.014, 0.14, 1.3, 8.7], "600 K": [0.011, 0.11, 1.1, 8.8], "900 K": [0.0097, 0.097, 0.95, 8.4]}}, "fermi_level_above_the_conduction_band_bottom_eV": {"300 K": [-0.11, -0.04, 0.03, 0.17], "600 K": [-0.27, -0.15, -0.03, 0.15], "900 K": [-0.47, -0.29, -0.1, 0.12]}, "conductivity_mass_in_electron_masses": {"300 K": [1.1, 1.1, 1.1, 1.3], "600 K": [1.2, 1.2, 1.2, 1.4], "900 K": [1.3, 1.3, 1.4, 1.5]}, "seebeck_mass_in_electron_masses": {"300 K": [1.8, 1.8, 1.9, 2.4], "600 K": [2.1, 2.1, 2.1, 2.4], "900 K": [2.2, 2.2, 2.2, 2.3]}, "highest_power_factor_over_relaxation_time_1e10_W_per_m_K2_s": {"300 K": 11, "600 K": 33, "900 K": 51}, "doping_at_that_power_factor_per_cm3": {"300 K": 9e+20, "600 K": 1e+21, "900 K": 1e+21}, "seebeck_coefficient_at_that_power_factor_microvolt_per_K": {"300 K": -74, "600 K": -126, "900 K": -162}, "with_a_coefficient_of_at_least_100_microvolt_per_K": {"highest_power_factor_over_relaxation_time_1e10_W_per_m_K2_s": {"300 K": 10}, "doping_at_that_power_factor_per_cm3": {"300 K": 4e+20}, "seebeck_coefficient_at_that_power_factor_microvolt_per_K": {"300 K": -101}}, "gap_of_these_bands_eV": 4.67}, "ground_state": {"method": "r²SCAN+rVV10", "program": "dft", "energy_above_hull_meV_per_atom": 0, "magnetic_order": "none"}, "notes_on_the_results": {"notes": ["The bands are r²SCAN's, corrected by a fit to HSE06's own levels at 38 k-points. Near the edges the fit misses a point that is left out of it by about 2 meV, on average.", "The bands have a gap of 4.67 eV.", "Within 0.3 eV of their bottom, the conduction bands have minima at K (2 valleys), at Γ (one valley, 0.13 eV higher), at Γ (one valley, 0.18 eV higher) and at Γ (one valley, 0.22 eV higher). Valleys with a barrier of under 15 meV between them count as one. Where two bands cross, the interpolation can make the crossing look like a valley.", "The sums count the calculated bands' states within 1.2 eV of the band edges, with BoltzTraP2's limit on the Fermi function's argument (fd._FD_XMAX) set to 60. For the second set, our script finds the mean squared velocity at each energy in bins of 0.005 meV, on up to eight randomly shifted k-meshes.", "BoltzTraP2 interpolated the bands from 253 k-points that symmetry leaves distinct, and misses further points near the edges by about 1 meV. The crystal's lattice planes lie up to 8.7 Å apart, so each k-point near a band edge was put on a line of 20 across the zone, at right angles to those planes. As a check, the sums were repeated with lines of half as many, and with a Fourier series that is smoother from one line to the next, each time with other random shifts. That changes the given tables of Seebeck coefficients and conductivities by 1% or less, with a coefficient's size taken as at least 86 μV/K and at most 500.", "The highest power factor is sought among the dopings of 10¹⁷ to 10²¹ per cm³ that give the coefficient the carriers' own sign, and leave the Fermi level within 0.5 eV of the gap. At 600 and 900 K it is still rising at one of those limits. At 300 K its coefficient is under 100 μV/K in size, so the carriers' own conduction of heat would leave a poor thermoelectric."]}, "run_times": {"this_property": ["r²SCAN single point, 2 runs (12 atoms): 7 s (75 k-points) and 8 s (245 k-points) on 4 vCPUs (AMD EPYC).", "r²SCAN single point with band energies, 2 runs (12 atoms, 75 k-points): 8 s (bands at 27 k-points) and 13 s (bands at 49 k-points) on 4 vCPUs (AMD EPYC).", "r²SCAN+SOC single point with band energies, 4 runs (12 atoms, 75 k-points): from 4 s (bands at 8 k-points) to 19 s (bands at 111 k-points) on 16 vCPUs (AMD EPYC), summing to 41 s.", "Gaussian-process model of a hybrid's correction to the bands, 3 runs: 1 s each on 4 vCPUs (Intel Xeon), summing to 3 s.", "HSE06+SOC single point with band energies, 2 runs (12 atoms, 32 k-points, light settings): 2.1 min (bands at 12 k-points) and 2.9 min (bands at 18 k-points) on 16 vCPUs (AMD EPYC).", "r²SCAN+SOC single point with band energies, 2 runs (12 atoms, 75 k-points, bands at 80 k-points): 35 to 36 s each on 16 vCPUs (Intel Xeon).", "BoltzTraP2, band interpolation and Boltzmann transport, 3 runs (12 atoms, 8 bands): from 19 s (138 irreducible k-points) to 20 s (253 irreducible k-points) on 4 vCPUs (AMD EPYC), summing to 58 s.", "BoltzTraP2, band interpolation and search for valleys (12 atoms, 8 bands, 99 irreducible k-points): 3 s on 4 vCPUs (AMD EPYC).", "Together these used 2.0 vCPU-hours."]}}